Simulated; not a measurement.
{"formula": "Na2Cd2OsO6", "space_group": "C2/m", "property": "band gap", "method": {"name": "HSE06, without phonons or spin–orbit coupling", "program": "dft", "known_error": "In our one test on a magnet of a 4d or 5d metal HSE06's gap was about 2 eV wider than the measured one, and in 44 magnetic insulators of 3d metals it missed by 0.7 eV on average."}, "notes": ["Whether the gap is direct is judged in the zone of the magnetic cell, which is twice as large as the crystal's primitive cell and folds its bands.", "HSE06 with spin–orbit coupling isn't set up here for magnets.", "Spin–orbit coupling, which is left out, may change this gap.", "An atomic sphere holds only a third to three quarters of a 4d or 5d ion's spin.", "The remaining notes are on the crystal's structure and ground state.", "The ground state's two gaps alone don't show whether spin–orbit coupling has inverted the bands.", "The magnetic orders were compared without spin–orbit coupling, which is strong on Os, and can change which is lowest.", "r²SCAN can choose the wrong magnetic order, or give one to a crystal that really has none."], "caution": "Some of these results are doubtful; see the notes after them.", "structure": {"cell": {"a": 5.812, "b": 9.514, "c": 5.722, "beta": 110.17}, "sites": [["Na", "4g", 0, 0.1707, 0], ["Cd", "4h", 0, 0.342, 0.5], ["Os", "2c", 0, 0, 0.5], ["O", "4i", 0.2067, 0, 0.2938], ["O", "8j", 0.2055, 0.1447, 0.7016]], "relaxed_in": "r²SCAN", "starting_structure": "a calculated one from the Alexandria database"}, "values": {"band_gap_eV": 1.17, "gap_type": "indirect", "least_direct_gap_eV": 1.2, "band_gap_with_spin_orbit_eV": null, "sizes_of_the_largest_moments_within_atomic_spheres_μB": {"Os": 0.93}}, "ground_state": {"method": "r²SCAN", "program": "dft", "energy_above_hull_meV_per_atom": 83, "band_gap_eV": 0.11, "band_gap_with_spin_orbit_eV": 0.08, "magnetic_order": "antiferromagnetic"}, "notes_on_the_results": {"notes": ["HSE06 can hold up moments and open a false gap in a compound of a 4d or 5d metal that is really a metal, as many ruthenates and molybdates are.", "The remaining notes are on the crystal's structure and ground state.", "In its magnetic order, a distortion strains the crystal by up to 0.3% and shifts atoms by up to 0.02 Å, which is averaged out in the structure that is given."]}, "run_times": {"this_property": ["HSE06 single point with band energies, 4 runs (22 atoms, 36 k-points, spin-polarised): from 90 s (bands at 14 k-points) to 6.4 min (bands at 15 k-points) on 16 vCPUs, summing to 16 min."]}}